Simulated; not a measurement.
{"formula": "Rb2Zn3(SeO3)4", "space_group": "P2_1/c", "property": "relaxed structure and ground state", "method": {"name": "optB88-vdW", "program": "VASP 6.6.1", "in_general": "The crystal is relaxed with density functional theory in VASP, a plane-wave PAW code, using optB88-vdW, a nonlocal van der Waals functional, with spin. DFT starts from a learned potential's guess (PET-MAD or PET-OMat) where that lies near the starting structure, and from the starting structure too where the guess goes far. A few collinear magnetic orders are tried wherever a moment survives, and the relaxation keeps the starting symmetry unless such an order lowers it. All this is at 0 K, for perfectly ordered crystals, without zero-point energy, spin–orbit coupling or a Hubbard U. VASP gives the energies, forces and stresses, and our own optimiser moves the atoms and the cell, with the stress corrected for the finite cutoff."}, "structure": {"cell": {"a": 14.317, "b": 6.96, "c": 14.647, "beta": 93.69}, "sites": [["Rb", "4e", -0.004, 0.1367, 0.3356], ["Rb", "4e", 0.4949, 0.6639, 0.171], ["Zn", "4e", 0.1113, 0.1629, 0.0768], ["Zn", "4e", 0.2582, 0.1011, 0.7735], ["Zn", "4e", 0.387, 0.136, 0.0775], ["Se", "4e", 0.1144, 0.6317, 0.4068], ["Se", "4e", 0.2465, 0.5498, 0.7271], ["Se", "4e", 0.2576, -0.0154, 0.553], ["Se", "4e", 0.383, 0.6762, 0.4072], ["O", "4e", 0.0076, 0.7255, 0.3658], ["O", "4e", 0.0825, 0.0889, 0.9475], ["O", "4e", 0.1457, 0.0659, 0.5684], ["O", "4e", 0.1558, 0.576, 0.3018], ["O", "4e", 0.1802, 0.5642, 0.6236], ["O", "4e", 0.1954, 0.1498, 0.2753], ["O", "4e", 0.3121, 0.1797, 0.5056], ["O", "4e", 0.3081, 0.5197, 0.1638], ["O", "4e", 0.3534, 0.044, 0.2001], ["O", "4e", 0.3729, 0.0458, 0.8542], ["O", "4e", 0.4048, 0.618, 0.521], ["O", "4e", 0.4914, 0.7564, 0.3773]], "relaxed_in": "optB88-vdW", "starting_structure": "a measured one from the Crystallography Open Database", "before_relaxation": {"space_group": "P2_1/c", "cell": {"a": 14.063, "b": 7.103, "c": 14.608, "beta": 94.31}, "sites": [["Rb", "4e", 0.0001, 0.1315, 0.339], ["Rb", "4e", 0.4964, 0.6597, 0.1673], ["Zn", "4e", 0.1052, 0.1591, 0.0758], ["Zn", "4e", 0.2582, 0.101, 0.7702], ["Zn", "4e", 0.3867, 0.1257, 0.0782], ["Se", "4e", 0.1187, 0.6181, 0.4045], ["Se", "4e", 0.2446, 0.5437, 0.7274], ["Se", "4e", 0.2556, 0.0068, 0.552], ["Se", "4e", 0.383, 0.6713, 0.4061], ["O", "4e", 0.016, 0.7262, 0.3717], ["O", "4e", 0.0794, 0.0836, 0.9475], ["O", "4e", 0.145, 0.0764, 0.5702], ["O", "4e", 0.1504, 0.5539, 0.3008], ["O", "4e", 0.1774, 0.5582, 0.6274], ["O", "4e", 0.2006, 0.15, 0.2735], ["O", "4e", 0.3058, 0.1983, 0.5095], ["O", "4e", 0.308, 0.5044, 0.1594], ["O", "4e", 0.3518, 0.0324, 0.1998], ["O", "4e", 0.3717, 0.0399, 0.8534], ["O", "4e", 0.4045, 0.6162, 0.5178], ["O", "4e", 0.4908, 0.7456, 0.3788]]}}, "values": {"volume_Å3_per_atom": 17.34, "density_g_per_cm3": 3.99, "formation_energy_eV_per_atom": -1.344, "band_gap_eV": 4.04, "least_direct_gap_eV": 4.04, "magnetic_order": "none"}, "measured": ["The calculation began from the structure of COD 1560652 (Lü et al., Journal of Solid State Chemistry, 2016, doi:10.1016/j.jssc.2016.09.031)."], "notes_on_the_results": {"notes": ["Relaxed Rb₂Zn₃(SeO₃)₄: space group P2_1/c, 84 atoms in the primitive cell, 17.34 Å³ per atom, 3.99 g/cm³", "Neighbours: Rb1 and Rb2 have 7 O at 2.76 to 3.38 Å [more O from 3.60 Å]. Zn1, Zn2 and Zn3 have 4 O at 1.94 to 2.01 Å [ZnO₄, with angles of 92 to 132°]. Se1, Se2, Se3 and Se4 have 3 O at 1.72 to 1.74 Å [SeO₃ trigonal pyramid]. O1 and O12 have 1 Se at 1.73 Å, 1 Zn at 1.99 to 2.01 Å (Se–O–Zn 122 to 124°) and 2 Rb at 2.90 to 3.09 Å. O2, O3, O4, O6, O8, O10 and O11 have 1 Se at 1.72 to 1.74 Å, 1 Zn at 1.95 to 2.00 Å (Se–O–Zn 119 to 129°) and 1 Rb at 2.76 to 3.04 Å. O5 has 1 Se at 1.74 Å, 1 Zn at 1.96 Å (Se–O–Zn 119°) and 1 Rb at 3.35 Å. O7 has 1 Se at 1.73 Å and 1 Zn at 1.94 Å (Se–O–Zn 123°). O9 has 1 Se at 1.73 Å, 1 Zn at 2.00 Å (Se–O–Zn 126°) and 2 Rb at 2.91 and 3.38 Å. The shortest Zn–Zn distance is 3.83 Å and Rb–Zn 3.84 Å.", "DFT ends in this structure both from the starting structure and from a learned potential's guess.", "Formation energy: −1.344 eV per atom, from bcc Rb (space group Im-3m), hcp Zn (space group P6_3/mmc), trigonal Se (space group P3_121) and O₂ molecules.", "Magnetism: no moments survive from a start with parallel spins.", "Band gap (optB88-vdW): 4.04 eV, direct, at Γ. The conduction bands are as low at a point near k = (0.29, 0, −0.24), to within 0.01 eV. Here k is in the reciprocal axes of the conventional cell."]}, "run_times": {"this_calculation": ["The learned potential PET-MAD, first guess at the structure, which DFT may not use (84 atoms): 20 s on 4 vCPUs (Intel Xeon).", "VASP, optB88-vdW single point, 3 runs (84 atoms): from 14 min (4 k-points, spin-polarised, light settings) to 28 min (18 k-points) on 32 vCPUs, summing to 59 min.", "The learned potential PET-OMat, finite-difference Hessian to precondition DFT's relaxation, 3 runs (84 atoms): 26 to 42 s each on 4 vCPUs, summing to 94 s.", "VASP, optB88-vdW relaxation, 3 runs (84 atoms, 4 k-points): from 56 min (5 steps) to 2.7 h (13 steps) on 32 vCPUs (AMD EPYC), summing to 6.1 h.", "VASP, optB88-vdW single point with band energies (84 atoms, 8 k-points, bands at 86 k-points): 4.2 h on 32 vCPUs (AMD EPYC).", "Together these used 359 vCPU-hours."]}}